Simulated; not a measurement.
{"formula": "BaSrIr2Si2", "space_group": "P4mm", "property": "relaxed structure and formation energy", "method": {"name": "r²SCAN+rVV10", "program": "our DFT code", "known_error": "On layered crystals in our tests, it missed measured formation enthalpies by 0.08 eV per atom and volumes by 1.9% on average. Its competing phases and elements may have used one too. Put on one zero, their energies agreed within 0.13 meV per atom in nine of ten, but about one magnetic run in fifty ended in another state."}, "notes": ["A learned potential took the relaxation's first steps, and DFT finished it. No distortion of lower symmetry was looked for, except any that an order of spins or orbitals brings, so the crystal may be unstable against one.", "The values with spin–orbit coupling rest on a further run, with no atom moved. All the others leave it out. In our tests on six compounds, our DFT code and VASP differed by 0.01 eV per atom on average in the coupling's effect on the formation energy.", "The hull is built from a list of measured and predicted phases of these elements, in the same method. Most of those were relaxed by a learned potential and then loosely by DFT, which in a few left the potential's cell as it was.", "In our tests the cohesive energies of 22 transition metals missed by 0.4 eV per atom on average, and a compound carries its elements' errors in proportion.", "The states at the Fermi level are averaged over about 0.1 eV.", "A label such as Si1 counts that element's sites, in the structure's order.", "Our list of phases has no other structure of this formula, so none was compared."], "structure": {"cell": {"a": 4.096, "c": 9.261}, "sites": [["Ba", "1a", 0, 0, 0], ["Sr", "1b", 0.5, 0.5, 0.3987], ["Ir", "2c", 0.5, 0, 0.6852], ["Si", "1a", 0, 0, 0.5532], ["Si", "1b", 0.5, 0.5, 0.817]], "relaxed_in": "r²SCAN+rVV10", "before_relaxation": {"source": "a calculated one from the Open Quantum Materials Database", "space_group": "P4mm", "cell": {"a": 4.132, "c": 9.345}, "sites": [["Ba", "1a", 0, 0, 0], ["Sr", "1b", 0.5, 0.5, 0.4015], ["Ir", "2c", 0.5, 0, 0.686], ["Si", "1a", 0, 0, 0.5532], ["Si", "1b", 0.5, 0.5, 0.8186]]}}, "values": {"formation_energy_eV_per_atom": -0.805, "energy_above_hull_meV_per_atom": 0, "cohesive_energy_eV_per_atom": 5.64, "band_gap_eV": 0.0, "states_at_fermi_level_per_eV_per_atom": 0.48, "unenhanced_sommerfeld_coefficient_mJ_per_K2_per_mol_of_atoms": 1.13, "density_g_per_cm3": 7.11, "volume_Å3_per_atom": 25.89, "magnetic_order": "none", "formation_energy_with_spin_orbit_eV_per_atom": -0.787, "band_gap_with_spin_orbit_eV": 0.0, "states_at_fermi_level_with_spin_orbit_per_eV_per_atom": 0.48, "dimensions_of_bonding": 2, "is_polar": true, "nearest_neighbours_Å": {"Ir–Si": 2.38, "Sr–Si": 3.23, "Ba–Si": 3.36}, "neighbours": {"Ba": "4 Si at 3.36 Å, 4 Ir at 3.56 Å and 4 Ba at 4.10 Å", "Sr": "4 Si at 3.23 Å, 4 Ir at 3.35 Å and 4 Sr at 4.10 Å [1 more Si at 3.87 Å]", "Ir": "4 Si at 2.38 Å, 4 Ir at 2.90 Å, 2 Sr at 3.35 Å and 2 Ba at 3.56 Å", "Si1": "4 Ir at 2.38 Å and 4 Sr at 3.23 Å", "Si2": "4 Ir at 2.38 Å and 4 Ba at 3.36 Å"}, "shortest_distances_of_other_pairs_Å": {"Si–Si": 3.79}, "lowest_mixture_of_other_formulas": [{"formula": "BaIrSi", "space_group": "Cmce", "share_of_atoms": 0.5, "formation_energy_eV_per_atom": -0.808, "structure_is_from": "Alexandria"}, {"formula": "SrIrSi", "space_group": "P4/nmm", "share_of_atoms": 0.5, "formation_energy_eV_per_atom": -0.8, "structure_is_from": "OQMD"}], "energy_above_that_mixture_meV_per_atom": -1}, "notes_on_the_results": {"notes": ["The strongest bonds, judged by their lengths, form layers, and the shortest contact between those is Ba–Sr at 4.69 Å.", "The formation energy is relative to bcc Ba, fcc Sr (ferromagnetic in r²SCAN+rVV10, unlike the real metal; the moments lower that metal by about 8 meV per Sr atom), fcc Ir and diamond Si.", "No lower state came from starting with parallel spins."]}, "run_times": {"relaxation_and_ground_state": ["The learned potential PET-MAD, first guess at the structure, which DFT may not use (6 atoms): 13 s on 4 vCPUs (AMD EPYC).", "Our DFT code, r²SCAN+rVV10 single point, 4 runs (6 atoms): from 11 s (196 k-points, light settings) to 18 s (196 k-points, spin-polarised, light settings) on 4 vCPUs (AMD EPYC), summing to 59 s.", "Our DFT code, r²SCAN+rVV10 relaxation (6 atoms, 256 k-points, 7 steps): 29 s on 4 vCPUs (AMD EPYC).", "Our DFT code, r²SCAN+rVV10 relaxation (6 atoms, 576 k-points, 6 steps): 15 s on 16 vCPUs (AMD EPYC).", "Our DFT code, r²SCAN+rVV10 single point with band energies (6 atoms, 294 k-points, bands at 148 k-points): 11 s on 16 vCPUs (AMD EPYC).", "Our DFT code, r²SCAN+rVV10 single point with density of states (6 atoms, 128 k-points, 1,024-point k-mesh for the density of states): 27 s on 4 vCPUs (AMD EPYC).", "Our DFT code, r²SCAN+rVV10+SOC single point with density of states (6 atoms, 128 k-points, 1,024-point k-mesh for the density of states): 20 s on 16 vCPUs (AMD EPYC).", "Together these used 21 vCPU-minutes."]}}